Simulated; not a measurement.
{"formula": "Li2RhO3", "space_group": "Fddd", "property": "magnetic ground state among collinear orders", "method": {"name": "r²SCAN", "program": "dft", "known_error": "On oxides and halides that come out as metals without a U in our tests, it told rightly whether a magnet has a net moment or is an antiferromagnet in 25 of 44, and gave moments to 32 of 38 that have no magnetic order. Its competing phases and elements may have used any of our builds. Put on one zero, their energies agreed within 0.13 meV per atom in nine of ten, but about one magnetic run in fifty ended in another state."}, "notes": ["The moments are spins alone, and a site's is that within a sphere whose radius is about 0.4 of its atom's shortest bond. That holds only a third to three quarters of a 4d or 5d ion's spin.", "A label such as O1 counts that element's sites, in the structure's order.", "Without a U, r²SCAN can turn an insulating oxide or halide with moments into a metal.", "r²SCAN can give a metal moments that are too large, or that the real one lacks, and can choose the wrong order."], "caution": "Some of these results are doubtful; see the notes after them.", "values": {"magnetic_order": "ferromagnetic", "kind_of_order_is_decided_in_this_method": false, "net_moment_μB_per_formula_unit": 1.0, "magnetisation_T": 0.22, "site_moments_μB": {"Rh": 0.54, "O1": 0.09, "O2": 0.12}, "spin_polarisation_at_fermi_level_percent": -100, "whole_band_gap_of_the_insulating_spin_eV": 2.57, "list_of_orders": [{"order": "parallel spins", "energy_meV_per_magnetic_atom": 0}, {"order": "spins opposed in 1/4 of the Rh–Rh pairs at 2.91 Å, none at 2.96 Å and 5/8 at 6.52 Å", "energy_meV_per_magnetic_atom": 25}, {"order": "spins opposed in none of the Rh–Rh pairs at 2.91 Å, all at 2.96 Å and half at 6.52 Å", "energy_meV_per_magnetic_atom": 35}, {"order": "spins opposed in 1/4 of the Rh–Rh pairs at 2.91 Å, half at 2.96 Å and 3/8 at 6.52 Å", "energy_meV_per_magnetic_atom": 36}, {"order": "spins opposed in all of the Rh–Rh pairs at 2.91 Å, none at 2.96 Å and half at 6.52 Å (0.3 μB on Rh)", "energy_meV_per_magnetic_atom": 70}]}, "structure": {"origin_choice": 2, "cell": {"a": 5.855, "b": 8.242, "c": 17.581}, "sites": [["Li", "16g", 0.125, 0.125, 0.0454], ["Li", "16g", 0.125, 0.125, 0.3727], ["Rh", "16g", 0.125, 0.125, 0.5408], ["O", "16e", 0.3929, 0.125, 0.125], ["O", "32h", 0.1202, 0.3674, 0.7116]], "relaxed_in": "r²SCAN", "starting_structure": "a calculated one from the Alexandria database"}, "ground_state": {"method": "r²SCAN", "program": "dft", "energy_above_hull_meV_per_atom": 0}, "notes_on_the_results": {"notes": ["By their coarse meshes of k-points, the list's energies can be several meV off.", "The polarisation is averaged over about 0.1 eV, and is negative since it favours the minority spin.", "The magnetic order is undecided, since the lowest states are too close to rank with confidence. One of them has opposed spins and no net moment, and the values are for another.", "This is the lowest state found from 13 collinear starts. The list's distances and energies, per Rh, are from rougher runs with fewer k-points, on the structure relaxed from parallel spins. With the two compared states relaxed and with the full k-points, the best other state lies 2.4 meV per Rh higher. The list leaves out further states, from +52 up.", "It is a half-metal, with its gap in the majority spin.", "The ground state leaves out spin–orbit coupling, which is strong on Rh, and can change or remove the moments, and with them the order and any gap."]}}